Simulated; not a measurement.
{"formula": "Mg2SnGeN4", "space_group": "Pmn2_1", "property": "point defect", "of": {"defect": "C on N's site", "site": ["N", "4b", 0.2337, 0.824, 0.1063]}, "method": {"name": "HSE06 supercell at one k-point, with the atoms held where r²SCAN left them after a search in PBEsol, and corrected for its size", "program": "VASP 6.6.1, with our DFT code for the band gap and the permittivities, and pydefect 0.10.1 for the correction", "known_error": "Only two deep acceptors' levels were checked, which were 0.06 and 0.13 eV deeper than measured."}, "notes": ["VASP then ran HSE06 on six of the defect's structures and on the perfect cell, with the atoms held. Those are the states that were stable in r²SCAN or might become so, and the hybrid hasn't tested any other charge. The valence-band top is the perfect cell's highest level, moved by r²SCAN's step from its k-point to the true top, and the gap of 2.7 eV is HSE06's by our DFT code. These values leave out spin–orbit coupling, which hardly changes the ground state's gap.", "Only the nearest neighbours are listed, so longer bonds may be left out.", "The remaining notes are on the crystal's structure and ground state.", "The gap in r²SCAN is typically 20 to 30% too narrow, by our tests."], "caution": "Some of these results are doubtful; see the notes after them.", "structure": {"cell": {"a": 6.532, "b": 5.856, "c": 5.329}, "sites": [["Mg", "4b", 0.249, 0.1658, 0], ["Sn", "2a", 0, 0.3462, 0.4962], ["Ge", "2a", 0, 0.6665, 0.9935], ["N", "2a", 0, 0.364, 0.1066], ["N", "2a", 0, 0.6693, 0.6445], ["N", "4b", 0.2337, 0.824, 0.1063]], "relaxed_in": "r²SCAN", "starting_structure": "a calculated one from the Alexandria database"}, "values": {"host_band_gap_eV": 2.73, "stable_charges": null, "transition_levels": [{"charges": "+3/+2", "above_valence_band_eV": 0.22, "below_conduction_band_eV": 2.51}, {"charges": "+2/0", "above_valence_band_eV": null, "below_conduction_band_eV": null}, {"charges": "0/-1", "above_valence_band_eV": 1.77, "below_conduction_band_eV": 0.96}]}, "ground_state": {"method": "r²SCAN", "program": "our DFT code", "energy_above_hull_meV_per_atom": 19, "magnetic_order": "none"}, "notes_on_the_results": {"notes": ["Charges from +3 to −1 were calculated, in a supercell of 64 atoms whose images lie 10.3 Å apart. There, at one mean-value k-point, away from Γ, VASP relaxed 18 defect structures with PBEsol, and then, with r²SCAN, the best at each charge that the defect held. A relaxation stops, often at its first step in the second functional, once it is predicted to gain under 4 meV more in the first or 8 meV in the second, and that gain is counted. One that runs out of steps may have up to 50 meV left. The size correction (after Kumagai and Oba) uses a static permittivity of 7.9 to 9.9 by axis. Of three sites it is on the one that is lowest at a charge of −1, by 0.11 and 0.29 eV in PBEsol. Its other charges were started only there, and on another site its levels may differ.", "At a charge of +1 it was run only without spin, between two states that have spin. So a lower state there may have been missed, and the level that skips it isn't settled.", "As the Fermi level rises through the gap, the defect's charge seems to go from +3 to +2, then 0, then −1. (+3/+2) lies 0.22 eV above the valence-band top and 2.51 eV below the conduction-band bottom. (+2/0) isn't settled, and came out 0.27 eV above the valence-band top and 2.46 eV below the conduction-band bottom. It takes more than one electron at once (negative U), and there the charge +1 lies 0.28 eV higher. (0/−1) lies 1.77 eV above the valence-band top and 0.96 eV below the conduction-band bottom.", "Counting from the valence-band top, the study from r²SCAN's energies, in the same gap, has (+3/0) at 0.22 eV; (0/−1) at 1.85 eV.", "At a charge of −1, it has 1 Ge at 1.89 Å, 1 Sn at 2.08 Å and 2 Mg at 2.09 to 2.12 Å, where N had 1 Ge at 1.88 Å, 2 Mg at 2.09 Å and 1 Sn at 2.09 Å. At a charge of 0, with one unpaired electron and 63% of the atoms' spin on one C, it has 1 Ge at 1.93 Å, 1 Sn at 2.12 Å and 2 Mg at 2.15 to 2.22 Å, where N had 1 Ge at 1.88 Å, 2 Mg at 2.09 Å and 1 Sn at 2.09 Å. At a charge of +2, with one unpaired electron and 47% of the atoms' spin on one C, it has 1 N at 1.48 Å, 1 Ge at 1.88 Å and 1 Sn at 2.26 Å, where N had 1 Ge at 1.88 Å, 2 Mg at 2.09 Å and 1 Sn at 2.09 Å (of which 2 Mg are now 2.42 to 3.81 Å away), and lies 1.2 Å off the site. At a charge of +3, it has 1 N at 1.30 Å and 1 Ge at 1.95 Å, where N had 1 Ge at 1.88 Å, 2 Mg at 2.09 Å and 1 Sn at 2.09 Å (of which 2 Mg are now 2.80 to 3.97 Å away and 1 Sn is now 2.36 Å away), and lies 1.4 Å off the site, and one Ge atom has moved 0.7 Å off its site.", "That near the valence-band top, and at so high a charge, (+3/+2) and (+2/0) may not lie in the gap at all, given the error of the correction for the cell's size.", "In the study in r²SCAN, the last hole at a charge of +3 is bound hardly more deeply, if at all, than one that traps itself in the perfect crystal, which gains perhaps 0.19 eV with its self-interaction avoided. So it may belong or pass to the host, and that charge may not be stable. HSE06 often makes so wide a gap too narrow, by a few tenths of an eV or, in the widest, by over 2 eV, so levels may lie further from one edge or both than is given, and one just inside the true gap may be missed."]}, "run_times": {"this_property": ["Our DFT code, r²SCAN single point (16 atoms, 48 k-points): 11 s on 4 vCPUs (AMD EPYC).", "Our DFT code, HSE06 single point with band energies (16 atoms, 54 k-points, bands at 2 k-points): 1.7 min on 16 vCPUs (AMD EPYC).", "Our DFT code, r²SCAN single point with band energies (16 atoms, 108 k-points, bands at 4 k-points): 14 s on 4 vCPUs (AMD EPYC).", "Our DFT code, r²SCAN DFPT Γ-point phonons, permittivity and Born charges with their ground state (16 atoms, 72 k-points, further k-points of its own for the field's response): 74 s on 16 vCPUs (AMD EPYC).", "pydefect, finite-size charge corrections, 29 runs: 2 to 4 s each on 4 vCPUs (Intel Xeon), summing to 62 s.", "Its runs, timed or not, include those on the perfect crystal, and the semilocal search for the defect's structures."]}}